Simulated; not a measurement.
{"formula": "La8RuIn3", "space_group": "P6_3mc", "property": "Mössbauer parameters", "of": {"nucleus": "99Ru"}, "method": {"name": "r²SCAN", "program": "dft", "known_error": "In our tests its isomer shifts missed 11 measured ones by 0.06 mm/s on average, of a range of 1.9."}, "notes": ["The parameters are for atoms at rest. Velocities are for the γ ray of 89.4 keV. The coupling is eQVzz, for the excited level's tabulated quadrupole moment Q of +231 mb (Stone, IAEA, INDC(NDS)-0833, 2021).", "The isomer shift is against Ru metal, from the density at the nucleus by a straight line that is fitted to the measured shifts of 11 sites. Four of those are complex ions, which we calculated in salts of our own choice. We haven't compared this nucleus's calculated couplings with measured ones.", "Spin–orbit coupling is left out, which can move the gradients at and beside In. In our tests it moved some heavy elements' by next to nothing, and Bi's in Bi₂Se₃ by over half."], "structure": {"cell": {"a": 11.081, "c": 7.218}, "sites": [["La", "2a", 0, 0, 0], ["La", "2b", "1/3", "2/3", 0.1043], ["La", "6c", 0.1745, 0.8255, 0.7846], ["La", "6c", 0.4612, 0.5388, 0.5058], ["Ru", "2b", "1/3", "2/3", 0.7192], ["In", "6c", 0.164, 0.836, 0.2541]], "relaxed_in": "r²SCAN", "starting_structure": "a guess, made by putting other elements into another crystal's structure, and relaxing or resizing it with learned potentials"}, "values": {"sites": {"Ru": {"isomer_shift_mm_per_s": 0.18, "quadrupole_coupling_mm_per_s": 0.33, "Vzz_1e21_V_per_m2": 4.21, "asymmetry": 0, "Vzz_axis": "along c (towards a neighbouring La)"}}}, "ground_state": {"method": "r²SCAN", "program": "dft", "energy_above_hull_meV_per_atom": 0, "magnetic_order": "none"}, "notes_on_the_results": {"notes": ["By Löwdin's projections, Ru's d orbitals hold 7.39 electrons, and dxy + dx²−y² − (dxz + dyz)/2 − dz² is −0.02, with z along the axis of Vzz. These counts move charge from anions to cations, so they compare only between sites with like neighbours, and to about 0.03 electron. A positive imbalance makes Vzz more positive, but uneven p orbitals, which aren't counted, often outweigh it."]}, "run_times": {"this_property": ["r²SCAN single point with electric field gradients, 2 runs (24 atoms): 39 s (175 k-points) and 66 s (324 k-points) on 16 vCPUs (Intel Xeon).", "r²SCAN single point (24 atoms, 175 k-points): 69 s on 16 vCPUs (Intel Xeon).", "Together these used 46 vCPU-minutes."]}}